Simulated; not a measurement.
{"formula": "Li4EuN2", "space_group": "I4_1/amd", "property": "band gap", "method": {"name": "HSE06, without phonons or spin–orbit coupling", "program": "our DFT code", "known_error": "In our tests on three rock-salt chalcogenides of divalent europium, HSE06's gap was 1 to 1.5 eV narrower than the measured one, and we have no test on its other compounds."}, "notes": ["The least direct gap is taken within one spin.", "With divalent europium this gap depends on the code: VASP's is usually about 0.3 eV narrower than our DFT code's.", "HSE06's band edges were sought on its k-mesh, at points where the ground state's bands lie at or near their edges, and where its own levels pointed to a narrower gap. So a place that symmetry doesn't fix is usually taken from those bands, and is only rough.", "HSE06 with spin–orbit coupling isn't set up here for magnets.", "Coordinates of k are in the reciprocal axes of the conventional cell.", "The remaining notes are on the crystal's structure and ground state.", "r²SCAN can make the volume of a compound of divalent Eu 5% too small. It also binds trivalent Eu too weakly, by about 0.6 eV for each Eu atom beyond its usual error, in our test against measurement.", "r²SCAN can choose the wrong magnetic order in a metal."], "caution": "The crystal's structure or ground state is in some doubt; see the notes after the results.", "structure": {"origin_choice": 2, "cell": {"a": 3.782, "c": 25.917}, "sites": [["Li", "8e", 0, 0.25, 0.3063], ["Li", "8e", 0, 0.25, 0.7707], ["Eu", "4a", 0, 0.75, 0.125], ["N", "8e", 0, 0.25, 0.0597]], "relaxed_in": "r²SCAN", "starting_structure": "a calculated one, made by putting other elements into a structure from the Materials Project or the Crystallography Open Database and relaxing it with the learned potential PET-OMat"}, "values": {"band_gap_eV": 0.65, "gap_type": "between opposite spins", "valence_top_at": "zone-boundary point k = (0.5, 0.5, 0.5)", "conduction_bottom_at": "Γ", "least_direct_gap_eV": 0.69, "least_direct_gap_at": "near k = (0.48, 0.48, 0)", "band_gap_with_spin_orbit_eV": null}, "ground_state": {"method": "r²SCAN", "program": "our DFT code", "energy_above_hull_meV_per_atom": 3, "band_gap_eV": 0.0, "magnetic_order": "ferromagnetic", "kind_of_order_is_decided_in_this_method": false}, "notes_on_the_results": {"notes": ["The valence top is in the majority spin, and the conduction bottom in the other.", "The structure was relaxed as a metal's, since r²SCAN leaves it no gap.", "The remaining notes are on the crystal's structure and ground state.", "The magnetic order is undecided, since the lowest states are too close to rank with confidence.", "r²SCAN puts europium's filled 4f states too high, which often closes a gap, and then makes its magnetic order unreliable. In that functional the crystal's electrons nearly fill whole bands, so the real one may well be a semiconductor."]}, "run_times": {"this_property": ["Our DFT code, HSE06 single point with band energies, 5 runs (14 atoms, 147 k-points, spin-polarised): from 47 s (bands at 4 k-points) to 2.0 min (bands at 5 k-points) on 16 vCPUs, summing to 5.8 min.", "Our DFT code, PBEsol+U single point (14 atoms, 25 k-points, spin-polarised): 7 s on 4 vCPUs (Intel Xeon).", "Our DFT code, HSE06 single point (14 atoms, 147 k-points, spin-polarised): 47 s on 16 vCPUs (Intel Xeon).", "Together these used 1.8 vCPU-hours."]}}